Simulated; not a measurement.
{"material": "amorphous SiO₂/largely crystalline HfO₂ with an oxide layer of 75% Ga and 25% Ge", "family": "dipole layers between amorphous silica and largely crystalline hafnia", "design": {"dopant": "Ge", "codopant": "Ga", "share": 75}, "added_cations_1e14_per_cm2": {"Ga": 5.44, "Ge": 1.81}, "method": "Learned potentials made this structure. NEP89 quenched the two films, and PET-MAD relaxed them, and then, with every mass set to 25 u, melted the middle of the stack at 5000 K, held it at 3200 K for 4.5 ps, cooled it to 1400 K in 9 ps and then to 100 K, and relaxed it. r²SCAN at 500 eV (PAW, Γ point, dipole correction) then relaxed it for up to 12 steps, towards 0.12 eV/Å. Atoms tagged 0 stayed where the potentials put them, and those tagged 2 moved as one body. The undoped stacks' and crystalline oxides' values were calculated beforehand in the DFT code, with the same PAW files. A threshold shift is the vacuum step of a blank, which is the same stack with a layer of HfO₂, less this stack's.", "check_against_measurements": "This method missed its check: for six elements, differences between mean shifts were 0.32 V off, where 0.25 was allowed and predicting no change gives 0.44. That supports a large change's direction, and not its size. The other quantities are unchecked. No measured shift was compared for Ga. No measured shift was compared for Ge.", "limits": "There is no silicon channel, gate metal or fixed charge, and the layer was put at the interface by hand. The potentials have no explicit long-range electrostatics. PET-MAD's energies favour large dipoles more than r²SCAN's do, so it probably exaggerates differences between layers. The slab's free faces can set its gap. The melt's height is fixed by an assumed volume for each oxide, which the added thickness mostly repeats.", "note": "This is one small glass. Its step scatters from glass to glass by 0.6 to 1.2 V, depending on the layer, so only the mean of many is a prediction. A state's shares are as the DFT code divides it among the atoms, and another division would give other shares.", "zero_of_the_shifts": "The blank only adds HfO₂ to HfO₂, which should shift nothing, yet its vacuum step lies 0.26 ± 0.05 V from that of the stack with no layer, for an unknown cause. So the zero of these shifts is unsure by about that much, and those from the blank were mostly more negative than the measured ones.", "threshold_shift_of_all_cells_V": {"mean": 0.175, "standard_error": 0.072, "cells": 128, "mean_from_the_stack_with_no_layer": 0.44}, "r2SCAN": {"vacuum_step_hafnia_less_silica_eV": -1.537, "slab_gap_eV": 3.681, "highest_filled_state_shares": {"O": 0.94, "Si": 0.0, "Hf": 0.05, "Ga": 0.0, "Ge": 0.0}, "lowest_empty_state_shares": {"O": 0.58, "Si": 0.01, "Hf": 0.15, "Ga": 0.22, "Ge": 0.04}, "threshold_shift_V": -0.14, "largest_force_left_eV_per_angstrom": 0.083, "dopants": {"Ga": {"effective_coordination_number": 4.0, "oxygen_bond_angstrom": 1.852, "share_of_its_oxygens_on_Si": 0.26, "share_of_its_oxygens_on_Hf": 0.58}, "Ge": {"effective_coordination_number": 3.96, "oxygen_bond_angstrom": 1.745, "share_of_its_oxygens_on_Si": 0.25, "share_of_its_oxygens_on_Hf": 0.38}}, "Si_O_Si_bridges": 43, "oxygens_on_one_Si": 10, "O_O_bonds": 0}, "structure_from_the_learned_potentials": {"cell_angstrom": [10.5, 10.5, 29.0], "elements": "O O O O Si O O Si Si Si O O Si O O O O Si Si O O O O O Si Si O Si O O O O O Si Si Si O Si Si Si Si O O O O O O Si O O O O O O O O O O Si Si Si O O Si O O Si O O O Si O O O Hf O O Hf O O O Hf O O Hf O Hf Hf O O O O Hf Hf Hf O O O Hf Hf O O O O O O O Hf Hf Hf Hf O O Hf Hf O O O O Hf O O Hf Hf O Hf O Hf O O O Hf O O O O O O Hf O O O O O Ga Ga O O Ga O O O O O O Ge O Ga O Ga O Ga O O Ge", "tags": "010010111110011101101110100110101000000001110010011010100001000001101110212112121222212221121112211222222211111112221111121121121212121222221211111111111111111111111", "positions_angstrom": [[6.782, 2.084, 7.659], [8.921, 5.803, 10.375], [2.41, 1.189, 8.457], [6.141, 0.869, 5.42], [0.883, 6.194, 12.613], [6.708, 7.78, 6.688], [5.004, 7.145, 12.601], [0.783, 0.778, 12.55], [10.3, 5.066, 9.972], [5.596, 6.345, 11.377], [10.273, 2.026, 12.546], [4.824, 8.987, 5.541], [7.979, 6.825, 7.106], [5.729, 4.706, 11.897], [4.647, 6.126, 10.073], [0.894, 5.72, 11.026], [10.348, 5.186, 8.341], [2.531, 0.38, 9.912], [8.31, 7.253, 10.033], [9.706, 1.882, 8.062], [1.732, 0.956, 11.225], [6.068, 10.173, 11.964], [6.838, 7.124, 10.7], [5.014, 4.557, 7.857], [5.345, 0.851, 11.184], [10.426, 5.354, 6.726], [1.465, 5.712, 6.274], [9.424, 2.427, 11.229], [2.098, 9.37, 9.515], [2.702, 5.34, 8.552], [10.214, 3.499, 10.326], [10.083, 3.88, 6.17], [1.381, 0.879, 14.077], [9.359, 0.531, 8.896], [7.016, 2.098, 6.047], [4.957, 0.007, 6.148], [5.346, 5.989, 5.598], [6.513, 0.741, 8.516], [1.21, 9.049, 8.18], [5.143, 7.518, 6.208], [9.977, 2.309, 6.516], [9.061, 8.474, 10.792], [8.244, 9.018, 13.304], [0.37, 5.112, 13.712], [9.336, 6.486, 6.231], [7.905, 10.429, 8.535], [4.02, 0.302, 10.484], [2.366, 6.455, 7.425], [0.948, 1.643, 6.181], [3.29, 9.035, 17.961], [6.249, 1.333, 9.964], [7.331, 5.355, 7.295], [10.126, 7.273, 12.858], [8.602, 1.874, 5.707], [3.932, 3.652, 10.217], [1.222, 7.476, 7.97], [6.362, 3.542, 5.646], [3.753, 7.246, 7.071], [2.174, 0.802, 6.861], [0.843, 0.772, 15.618], [5.979, 4.816, 6.576], [10.334, 9.829, 8.455], [5.356, 10.391, 7.745], [4.13, 4.898, 9.173], [1.809, 9.721, 6.832], [0.118, 9.832, 15.932], [4.449, 3.627, 11.75], [3.577, 0.885, 6.04], [9.346, 1.01, 10.425], [3.406, 3.977, 12.922], [9.494, 8.676, 12.346], [8.545, 7.534, 8.426], [7.747, 5.517, 21.754], [5.541, 9.077, 14.376], [2.495, 6.636, 22.05], [2.564, 6.872, 19.912], [0.298, 8.255, 18.063], [9.497, 1.385, 22.052], [6.016, 6.886, 19.938], [7.745, 8.043, 21.562], [4.314, 5.072, 18.04], [4.245, 4.052, 23.15], [4.237, 2.796, 21.567], [5.995, 8.009, 23.513], [2.495, 1.387, 22.052], [9.498, 5.039, 16.738], [5.997, 6.635, 22.045], [4.244, 9.302, 23.148], [2.498, 5.202, 23.58], [7.189, 1.035, 14.149], [9.579, 6.066, 19.778], [0.742, 8.043, 21.564], [4.332, 7.882, 19.359], [5.15, 9.265, 16.301], [4.992, 3.394, 19.592], [5.998, 5.201, 23.574], [0.743, 2.793, 21.569], [5.698, 3.251, 14.78], [9.249, 5.7, 14.721], [5.996, 1.385, 22.05], [9.496, 2.758, 23.522], [2.493, 8.009, 23.52], [5.995, 10.449, 23.577], [2.496, 10.451, 23.578], [4.245, 0.27, 21.758], [7.745, 2.793, 21.566], [1.436, 4.444, 18.694], [7.238, 3.713, 13.37], [7.327, 8.699, 19.614], [0.854, 6.545, 18.965], [1.863, 8.627, 16.724], [1.894, 6.502, 17.099], [8.623, 3.568, 14.782], [0.745, 9.298, 23.149], [7.746, 9.297, 23.147], [9.496, 10.448, 23.579], [9.233, 7.473, 15.606], [5.557, 9.43, 19.339], [7.646, 2.064, 16.999], [8.218, 5.313, 18.347], [9.638, 1.457, 20.0], [7.746, 0.268, 21.76], [8.93, 8.853, 16.892], [0.679, 2.704, 19.553], [9.495, 8.006, 23.516], [7.884, 1.824, 19.055], [9.256, 3.366, 18.513], [7.747, 4.051, 23.147], [4.052, 2.491, 18.263], [9.495, 5.2, 23.576], [2.184, 1.621, 19.902], [0.746, 4.05, 23.153], [5.194, 7.492, 17.362], [5.994, 2.76, 23.518], [8.223, 10.245, 18.725], [0.746, 0.266, 21.759], [0.748, 5.515, 21.76], [2.494, 2.76, 23.524], [9.498, 6.634, 22.047], [4.237, 8.045, 21.564], [3.319, 8.39, 15.315], [4.245, 5.519, 21.759], [6.94, 5.383, 16.688], [0.117, 9.817, 12.44], [3.441, 1.728, 16.803], [9.205, 3.134, 16.497], [7.704, 5.582, 13.493], [2.253, 6.868, 13.049], [6.448, 1.722, 15.663], [4.924, 0.82, 16.199], [7.104, 9.497, 16.406], [6.803, 4.022, 19.088], [4.347, 5.767, 15.234], [8.014, 2.967, 11.735], [2.91, 3.413, 16.003], [6.794, 9.938, 13.527], [2.196, 0.452, 16.506], [4.01, 3.999, 14.621], [5.101, 2.178, 12.106], [2.604, 4.772, 17.291], [8.075, 7.499, 18.211], [3.778, 7.264, 13.916], [6.047, 1.696, 19.936], [0.144, 2.022, 16.334], [5.317, 5.859, 16.776]]}, "structure_after_r2SCAN": {"cell_angstrom": [10.5, 10.5, 29.0], "elements": "O O O O Si O O Si Si Si O O Si O O O O Si Si O O O O O Si Si O Si O O O O O Si Si Si O Si Si Si Si O O O O O O Si O O O O O O O O O O Si Si Si O O Si O O Si O O O Si O O O Hf O O Hf O O O Hf O O Hf O Hf Hf O O O O Hf Hf Hf O O O Hf Hf O O O O O O O Hf Hf Hf Hf O O Hf Hf O O O O Hf O O Hf Hf O Hf O Hf O O O Hf O O O O O O Hf O O O O O Ga Ga O O Ga O O O O O O Ge O Ga O Ga O Ga O O Ge", "tags": "010010111110011101101110100110101000000001110010011010100001000001101110212112121222212221121112211222222211111112221111121121121212121222221211111111111111111111111", "positions_angstrom": [[6.782, 2.084, 7.659], [9.029, 5.802, 10.406], [2.41, 1.189, 8.457], [6.141, 0.869, 5.42], [1.067, 6.22, 12.505], [6.708, 7.78, 6.688], [5.195, 7.112, 12.558], [0.904, 0.794, 12.489], [10.388, 5.056, 9.962], [5.689, 6.307, 11.305], [10.336, 1.993, 12.533], [4.824, 8.987, 5.541], [7.979, 6.825, 7.106], [5.831, 4.66, 11.806], [4.658, 6.123, 10.065], [1.033, 5.732, 10.931], [10.348, 5.186, 8.341], [2.584, 0.36, 9.882], [8.4, 7.234, 10.024], [9.706, 1.882, 8.062], [1.806, 1.017, 11.155], [6.218, 10.165, 11.848], [6.908, 7.082, 10.606], [5.014, 4.557, 7.857], [5.378, 0.818, 11.148], [10.426, 5.354, 6.726], [1.465, 5.712, 6.274], [9.516, 2.423, 11.204], [2.11, 9.36, 9.506], [2.702, 5.34, 8.552], [10.345, 3.49, 10.33], [10.083, 3.88, 6.17], [1.604, 0.922, 13.964], [9.359, 0.531, 8.896], [7.016, 2.098, 6.047], [4.957, 0.007, 6.148], [5.346, 5.989, 5.598], [6.513, 0.741, 8.516], [1.21, 9.049, 8.18], [5.143, 7.518, 6.208], [9.977, 2.309, 6.516], [9.157, 8.467, 10.754], [8.404, 9.038, 13.24], [0.592, 5.137, 13.616], [9.336, 6.486, 6.231], [7.905, 10.429, 8.535], [4.067, 0.206, 10.468], [2.366, 6.455, 7.425], [0.948, 1.643, 6.181], [3.582, 9.029, 17.782], [6.227, 1.391, 9.931], [7.331, 5.355, 7.295], [10.294, 7.277, 12.774], [8.602, 1.874, 5.707], [3.973, 3.625, 10.178], [1.222, 7.476, 7.97], [6.362, 3.542, 5.646], [3.753, 7.246, 7.071], [2.174, 0.802, 6.861], [1.089, 0.802, 15.504], [5.979, 4.816, 6.576], [10.334, 9.829, 8.455], [5.356, 10.391, 7.745], [4.13, 4.898, 9.173], [1.809, 9.721, 6.832], [0.343, 9.879, 15.787], [4.53, 3.597, 11.692], [3.577, 0.885, 6.04], [9.391, 1.0, 10.424], [3.504, 4.021, 12.848], [9.647, 8.683, 12.284], [8.545, 7.534, 8.426], [8.064, 5.408, 21.49], [5.672, 9.12, 14.239], [2.812, 6.527, 21.786], [2.874, 6.799, 19.678], [0.549, 8.252, 17.909], [9.814, 1.275, 21.788], [6.334, 6.814, 19.678], [8.062, 7.934, 21.298], [4.597, 5.109, 17.872], [4.562, 3.943, 22.886], [4.554, 2.686, 21.303], [6.313, 7.899, 23.249], [2.812, 1.278, 21.788], [9.768, 5.085, 16.591], [6.314, 6.525, 21.781], [4.562, 9.192, 22.884], [2.815, 5.093, 23.316], [7.354, 1.064, 13.988], [9.833, 6.081, 19.587], [1.06, 7.933, 21.3], [4.624, 7.809, 19.112], [5.361, 9.294, 16.172], [5.298, 3.388, 19.408], [6.316, 5.091, 23.31], [1.061, 2.684, 21.305], [5.883, 3.282, 14.678], [9.455, 5.75, 14.583], [6.314, 1.276, 21.786], [9.814, 2.648, 23.258], [2.81, 7.9, 23.256], [6.313, 10.34, 23.313], [2.814, 10.342, 23.314], [4.562, 0.161, 21.494], [8.062, 2.683, 21.302], [1.703, 4.42, 18.534], [7.398, 3.792, 13.287], [7.619, 8.676, 19.401], [1.118, 6.536, 18.779], [2.087, 8.671, 16.601], [2.144, 6.508, 16.932], [8.822, 3.609, 14.65], [1.063, 9.189, 22.885], [8.063, 9.188, 22.883], [9.814, 10.338, 23.314], [9.483, 7.516, 15.438], [5.846, 9.368, 19.113], [7.913, 2.066, 16.815], [8.467, 5.332, 18.17], [9.953, 1.387, 19.741], [8.064, 0.159, 21.496], [9.152, 8.91, 16.698], [0.998, 2.604, 19.278], [9.812, 7.897, 23.252], [8.179, 1.816, 18.848], [9.523, 3.37, 18.333], [8.065, 3.942, 22.883], [4.249, 2.565, 18.122], [9.812, 5.091, 23.312], [2.47, 1.487, 19.642], [1.064, 3.94, 22.889], [5.481, 7.486, 17.131], [6.312, 2.651, 23.254], [8.505, 10.219, 18.493], [1.064, 0.157, 21.495], [1.065, 5.406, 21.496], [2.812, 2.65, 23.26], [9.815, 6.524, 21.783], [4.554, 7.936, 21.3], [3.492, 8.411, 15.18], [4.562, 5.41, 21.495], [7.209, 5.366, 16.484], [0.284, 9.812, 12.39], [3.677, 1.749, 16.679], [9.468, 3.176, 16.339], [7.887, 5.644, 13.373], [2.432, 6.935, 12.884], [6.671, 1.746, 15.522], [5.163, 0.853, 16.101], [7.323, 9.529, 16.191], [7.094, 4.008, 18.894], [4.55, 5.766, 15.093], [8.106, 3.002, 11.652], [3.112, 3.416, 15.878], [6.95, 9.958, 13.412], [2.435, 0.463, 16.387], [4.186, 4.013, 14.504], [5.086, 2.121, 12.087], [2.875, 4.795, 17.151], [8.34, 7.505, 17.981], [3.934, 7.298, 13.801], [6.331, 1.651, 19.676], [0.41, 2.054, 16.236], [5.585, 5.848, 16.568]]}, "run_times": ["melt and quench of 2 cells with the learned potential PET-MAD, 64 runs (165 atoms): 2,608 to 5,691 s each on 4 vCPUs (AMD EPYC, Intel Xeon).", "r²SCAN relaxation, 128 runs (165 atoms): 103 to 816 s each on 16 vCPUs (AMD EPYC, Intel Xeon).", "HSE06 single point, 4 runs (165 atoms): 396 to 759 s each on 16 vCPUs (AMD EPYC)."]}